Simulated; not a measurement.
{"fragment": "CCHCHCHCCHC", "formula": "C7H4", "face": "Ru(10-11)", "about": "Part of a network of reactions for the thermal atomic layer deposition of Ru on itself. The slab was cut from the crystal at rev-vdW-DF2's lattice (a = 2.711, c = 4.276 Å), and is 6.5 Å thick, with its lowest 50% of atoms held. In rev-vdW-DF2 its surface energy is 10% above that of the lowest face that was tried, (0001). In rev-vdW-DF2's tests of this slab with Cl, CO and an adatom, a finer k-mesh than the energies' moved an energy of adsorption by up to 0.02 eV (1.0%), a wider cell (where the site was the same) by 0.008 eV (0.4%), and more held layers by 0.09 eV (4.8%), where the percentages are of those energies' mean size.", "method": "Plane-wave PAW DFT. rev-vdW-DF2 made the structures and vibrations, from starts that learned potentials proposed, and r²SCAN+rVV10, optB88-vdW and RPBE are single points on those structures. optB88-vdW is close kin to rev-vdW-DF2, so their agreement shows little, and RPBE has no dispersion, so it binds large fragments too weakly. A star marks what is adsorbed. Each fragment is alone in its cell on a clean face, where a film that grows is crowded and rough. Energies are electronic, with no zero-point energy unless they say so. The slab is Ru56, with its lowest 28 atoms held, in a cell of 0.93 nm² by 22.5 Å, with a dipole correction. Its k-mesh is 2×2 shifted for structures and 3×3 for energies, which are extrapolated from a Gaussian smearing of 0.2 eV. Each energy had a search for lower electronic states. rev-vdW-DF2's also tested for a magnet, and the other methods have spin only where it found one. Free molecules and solids were relaxed in rev-vdW-DF2 too, in cells and meshes of their own, and each method has one cutoff for them and the slab. Atoms count as bonded within 1.22 times the sum of their covalent radii plus 0.1 Å, and hollows of different stacking aren't told apart. Wavenumbers are with the slab held still, so by the reduced mass the stretch of a bond to one of its atoms is too low, by up to about half where that atom is much the lighter.", "search": "The learned potential PET-MAD relaxed 112 starts, which were made by docking it at random sites. It then tried 96 changes to the lowest. Another learned potential relaxed 144 more starts. DFT relaxed 5 of the proposed structures.", "known_errors": ["Against 9 binding energies of H, O and small molecules on Ru, Rh and Ir, derived from measurements, the mean absolute error was 0.33 eV (29% of the mean size) in rev-vdW-DF2, 0.49 (43%) in r²SCAN+rVV10, 0.33 (29%) in optB88-vdW and 0.29 (25%) in RPBE. In rev-vdW-DF2, all of them were too strong. RPBE's error is mostly that of NH₃ and two alkanes, which it binds too weakly or not at all. In rev-vdW-DF2, 7 differences between them of over 0.2 eV (0.61 on average) were 25% off, and 100% had the right sign. So rev-vdW-DF2 missed our pass mark (0.2 eV and 25%, with differences under 50% off and 85% right in sign). Trends between faces are barely tested. No measured case had a halogen, a precursor or a large ligand, or was on Mo or a compound.", "A random 75 early fragments were searched again, about three times as hard and from another seed. In rev-vdW-DF2 that found a state over 0.1 eV lower (3% of a mean formation energy) in 6 of them, by at most 0.8 eV. The larger ones among them had had about 50 to 65 starts on PET-MAD, where later ones have 112."], "first_starts_that_became_something_else_on_PET-MAD": {"cyclo[CCCHCCHCHCH]*": 4, "cyclo[C(CHCHCHC)CCH]*": 3, "CHCCCHCHCHC*": 2, "CCHCHCHCCC* + H*": 2, "others": 8}, "formation_energy_eV": {"reaction": "7 CH4(g) → CCHCHCHCCHC* + 12 H2(g)", "rev-vdW-DF2": 5.3, "r²SCAN+rVV10": 5.97, "optB88-vdW": 5.62, "RPBE": 7.89, "range": "2.59 eV, 42% of their mean size (0.67 eV without RPBE)", "signs": "agree"}, "in_rev-vdW-DF2": {"bonded": "C to 3 Ru (×2); C to 1 Ru (×4); C to 4 Ru", "bonds_to_the_slab_Å": {"C1–Ru(s)": [1.99, 2.05, 2.1], "C2–Ru(s)": [2.19], "C4–Ru(s)": [2.07, 2.27, 2.51], "C5–Ru(s)": [2.18], "C7–Ru(s)": [2.44], "C9–Ru(s)": [2.23], "C11–Ru(s)": [2.08, 2.11, 2.21, 2.21]}, "own_bonds_Å": {"C1–C2": 1.44, "C2–C4": 1.45, "C4–C5": 1.45, "C5–C7": 1.45, "C7–C9": 1.44, "C9–C11": 1.43}, "bader_charge_e": -1.45, "bader_charges_e": {"C1": -0.49, "C2": -0.08, "C4": -0.25, "C5": -0.11, "C7": -0.08, "C9": -0.09, "C11": -0.55}, "work_function_eV": {"clean": 5.2, "with_it": 4.46}, "d_band_centre_of_the_bonded_atoms_when_clean_eV": -1.38, "largest_move_of_a_slab_atom_Å": 0.12, "wavenumbers_cm-1": "147 213 250 272 315 390 404 412 435 469 482 526 556 585 752 779 791 829 889 933 1040 1114 1129 1163 1168 1275 1321 1360 1370 2981 2986 2989 3058", "poses_and_their_eV_above_it_on_the_structures_mesh": [["C to 3 Ru (×2); C to 1 Ru (×4); C to 4 Ru", 0.0], ["C to 4 Ru (×2); C to 1 Ru (×3); C to 2 Ru", 0.01], ["C to 4 Ru (×2); C to 1 Ru (×3); C to 2 Ru", 0.02], ["C to 3 Ru; C to 1 Ru (×4); C to 2 Ru; C to 4 Ru", 0.17]], "structure_Å": "C1 0.00 0.00 1.25; C2 0.28 -1.16 2.06; H3 0.93 -1.11 2.94; C4 -0.17 -2.44 1.56; C5 0.29 -3.71 2.09; H6 1.11 -3.72 2.82; C7 -0.58 -4.88 2.12; H8 -0.21 -5.73 2.71; C9 -1.99 -4.85 1.86; H10 -2.62 -5.56 2.41; C11 -2.53 -3.96 0.87; Ru(s) -1.26 0.03 -0.29; Ru(s) 0.94 1.40 0.10; Ru(s) 1.06 -1.33 0.02; Ru(s) -1.25 -2.66 -0.19; Ru(s) 1.06 -4.05 0.08; Ru(s) -1.24 -5.43 -0.16; Ru(s) -3.91 -2.67 0.03; Ru(s) -3.93 -5.43 0.00"}, "run_times": ["a search for a fragment's poses with the learned potential PET-MAD (67 atoms): 489 s on 16 vCPUs (AMD EPYC).", "relaxations with a learned potential, and not DFT (67 atoms): 18 s on one shared H100.", "rev-vdW-DF2 relaxation of a slab, 6 runs (56 to 67 atoms): 27 to 132 s each on 16 vCPUs (AMD EPYC, Intel Xeon).", "rev-vdW-DF2 single point on a slab, with a search for lower electronic states, 4 runs (56 to 67 atoms): 19 to 469 s each on 16 vCPUs (AMD EPYC, Intel Xeon).", "r²SCAN+rVV10 single point on a slab, with a search for lower electronic states, 2 runs (56 to 67 atoms): 134 to 174 s each on 16 vCPUs (AMD EPYC, Intel Xeon).", "optB88-vdW single point on a slab, with a search for lower electronic states, 2 runs (56 to 67 atoms): 45 to 97 s each on 16 vCPUs (AMD EPYC, Intel Xeon).", "RPBE single point on a slab, with a search for lower electronic states, 2 runs (56 to 67 atoms): 31 to 65 s each on 16 vCPUs (AMD EPYC, Intel Xeon).", "rev-vdW-DF2 force constants of an adsorbate by finite differences in the DFT code, 2 runs (67 atoms): 450 to 498 s each on 16 vCPUs (AMD EPYC, Intel Xeon)."]}